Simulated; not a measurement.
{"property": "adsorption energy", "adsorbate": "O3", "adsorbate_name": "ozone", "adsorbate_formula": "O3", "surface": "bare amorphous InGaZnO₄", "series": ["Adsorption of oxidants on bare amorphous InGaZnO₄, changing the oxidant"], "definition": "The energy of the slab with one adsorbate, less those of the relaxed clean slab and the free adsorbate, so that a negative one means binding. It has no zero-point, thermal or spin–orbit term.", "method": "Plane-wave PAW DFT, with a dipole correction and Gaussian smearing of 0.01 eV, extrapolated to none. r²SCAN+rVV10 relaxed the slabs at a cutoff of 570 eV with the Γ point. rev-vdW-DF2, RPBE-D3 and HSE06-D3 are self-consistent single points on those structures, at 510 eV. D3 is the dftd3 library's, with zero damping for RPBE and Becke–Johnson damping for HSE06. The free adsorbate is in a box, at Γ. The DFT code's cutoffs are the middle of a smooth edge, and its single points have its search for lower electronic states. Its runs with the adsorbate are spin-polarised, with a free moment. This state may have a partly filled band, so it and the clean slab also had single points with a Γ-centred 3×3 mesh. Those move its energy in r²SCAN+rVV10 only by 0.01 eV (1% of the first value), and the first mesh's values are kept.", "slab": "The slab was cut from a glass that the learned potential PET-MAD-S 1.6 quenched from the melt, and that r²SCAN+rVV10 relaxed to zero stress. Its lower part is held, and carries three split water molecules. That potential placed the water, and annealed the slab, and r²SCAN+rVV10 then chose among several forms. Its cell has 51 O, 12 Zn, 12 In, 12 Ga and 6 H, and one adsorbate on one side, which is 0.86 per nm².", "search": "The learned potential PET-MAD with D3 proposed poses from 80 starts and 24 further moves. DFT took a few steps in 10 trials, and went on to relax 5. The search was for the whole molecule, and didn't look for its reactions, whose products may lie much lower. Starts were put in contact, so a barrier may lie between the gas and a structure here.", "known_errors": "Against 25 measured energies of small molecules on bare MgO, TiO₂ and ZnO, r²SCAN+rVV10 passed our check. It missed them by 0.12 eV on average (20% of their mean), always binding too strongly, and changes between like cases by 0.08 eV (23%). The other methods' errors in the energies were 9% in rev-vdW-DF2, 17% in RPBE-D3, 24% in HSE06-D3 and 19% in ωB97M-V. None of those faces was a glass, so this case counts as unchecked. In 76 adsorptions of molecules on silicon and, less often, its oxide and nitride, mostly weak ones, the mean differences from our values corrected to CCSD(T) were 8% (0.05 eV) for r²SCAN+rVV10, 10% for rev-vdW-DF2, 12% for ωB97M-V, 15% for RPBE-D3 and 17% for HSE06-D3. In 70 random cases, two searches that were at least as thorough as this one differed by over 0.05 eV in five (by up to 1.2 eV, or about 50%), and in a sixth only one of them found a minimum with the molecule whole. So a lower structure is missed in a few per cent or more. In 25 cases, 1.3 to 2 times the area moved the energy by 0.02 eV on average (1%), and 0.19 at most. In 27 cases on nine crystalline faces, a slab half as thick again moved it by 0.01 eV on average (1%) and 0.08 at most, but on rutile TiO₂(110) the thickness moved it by up to 0.3 eV (12%). ", "notes": ["This is one patch of 1.2 nm² of one glass, whose sites differ from each other and from other patches'."], "doubts": ["Some of these results are doubtful; see the notes after them."], "adsorption_energy_eV": {"r²SCAN+rVV10": -1.02, "rev-vdW-DF2": -0.78, "RPBE-D3": -0.6, "HSE06-D3": -0.23}, "agreement": "The 4 functionals agree on the sign. They span 0.79 eV, or 77% of r²SCAN+rVV10's value.", "in_r²SCAN+rVV10": {"geometry": {"about": "A bond here is a distance within 0.4 Å of the sum of two covalent radii, or 0.3 Å with H.", "binding": "2 of its O are each bonded to 1 Zn of the surface.", "bonds_to_the_surface": {"adsorbate O (which had bonds to 1 O) to surface Zn (which had bonds to 3 O)": {"ang": [2.03, 2.12], "bond_index_ICOBI": [0.19, 0.13]}}, "height_of_its_lowest_O_over_the_outermost_O_ang": 0.29, "its_most_changed_bonds_free_and_adsorbed_ang": {"O–O": [[1.257, 1.315], [1.257, 1.312]]}, "largest_move_in_the_slab_but_for_H_ang": {"Zn": 0.33}, "shortest_distance_to_its_periodic_images_ang": 8.68}, "parts_of_the_energy_eV": {"straining_the_slab": 0.49, "straining_the_adsorbate": 0.16, "joining_the_two_in_those_shapes": -1.67}, "rVV10's_term_within_the_whole_eV": -0.17, "bader_charges_e": {"net_on_the_adsorbate's_atoms": -0.49, "at_its_closest_bonds_before_and_after": {"adsorbate O (which had bonds to 1 O)": [-0.12, -0.31], "surface Zn (which had bonds to 3 O)": [1.28, 1.34]}}, "dipole_of_the_free_adsorbate_debye": 0.65, "shift_of_the_vacuum_level_on_adsorption_eV": 0.03, "moments_muB": {"free_adsorbate": 0.0, "clean_slab": 0.0, "slab_with_the_adsorbate": 0.0, "of_which_on_the_adsorbate_by_hirshfeld": 0.57, "largest_on_an_atom_of_the_slab": {"O": -0.16}}, "vibrations": {"about": "Harmonic and unscaled. The slab is fixed but for atoms bonded to the adsorbate (unless 6.5 or more times as heavy as their partner), so some modes are partly the slab's. The zero-point change is with all of it fixed. The adsorbed list has only modes with over 12% of their kinetic energy on the adsorbate. Modes against the surface are rough, and those under 100 cm⁻¹ aren't listed.", "free_per_cm": [1244, 1152, 749], "adsorbed_per_cm": [1033, 923, 678, 330, 302, 270, 229, 165, 144, 122, 112], "change_of_zero_point_energy_on_adsorption_eV": 0.03}, "other_relaxed_structures": [{"binding": "1 of its O is bonded to 1 Zn of the surface.", "closest_bonds": ["adsorbate O (which had bonds to 1 O) to surface Zn (which had bonds to 3 O), 2.09 Å"], "energy_from_the_same_zero_eV": -0.94}, {"binding": "1 of its O is bonded to 1 Ga of the surface; 1 of its O is bonded to 1 O of the surface. Within the slab 1 Ga–O bond opened.", "closest_bonds": ["adsorbate O (which had bonds to 1 O) to surface Ga (which had bonds to 4 O), 1.83 Å", "adsorbate O (which had bonds to 1 O) to surface O (which had bonds to 2 Ga), 1.45 Å"], "energy_from_the_same_zero_eV": -0.92}, {"binding": "Its O is near enough to the surface's Ga for a long or partial bond.", "closest_bonds": ["adsorbate O (which had bonds to 1 O) to surface Ga (which had bonds to 4 O), 2.31 Å"], "energy_from_the_same_zero_eV": -0.83}], "structure": {"about": "In Å, from the slab's nearest atom, with z along the outward normal.", "cell_ang": [[10.829, 0.0, 0.0], [0.318, 10.751, 0.0], [0.0, 0.0, 28.0]], "adsorbate": ["O -0.09 -0.65 1.92", "O 0.98 -1.03 2.58", "O 2.08 -1.16 1.88"], "nearest_atoms_of_the_slab": ["Zn 0.00 0.00 0.00", "Zn 2.17 -2.62 0.34", "O 1.30 -1.25 -0.90", "O 3.94 -2.13 -0.13", "Zn 3.28 -0.47 -0.78", "O -1.87 -0.23 -0.53", "O -2.02 -3.02 1.24", "O 1.03 -4.01 0.79", "Ga -2.33 -1.96 -0.21", "O 0.32 1.83 -0.35", "O 3.15 1.37 -0.75", "Ga -0.81 -4.06 0.37"]}}, "orbital_levels_from_the_vacuum_eV": {"about": "A thin slab's edges differ from a thick crystal's, and may be those of either face. An empty level within 1.2 eV of the vacuum is left out.", "r²SCAN+rVV10": {"clean_slab_over_the_whole_zone": {"highest_filled": -7.22, "lowest_empty": -5.28}, "free_adsorbate": {"highest_filled": -8.2, "lowest_empty": -6.0}, "with_the_adsorbate_on_the_mesh": {"highest_filled": -7.35, "lowest_empty": -7.25, "shares_of_those_on_the_adsorbate": [0.26, 0.34]}}, "HSE06": {"clean_slab_over_the_whole_zone": {"highest_filled": -8.01, "lowest_empty": -4.99}, "free_adsorbate": {"highest_filled": -9.38, "lowest_empty": -5.45}, "with_the_adsorbate_on_the_mesh": {"highest_filled": -7.94, "lowest_empty": -7.65, "shares_of_those_on_the_adsorbate": [0.07, 0.34]}}}, "notes_on_the_results": {"doubts": ["With the adsorbate the slab has little or no gap in r²SCAN+rVV10, so the energy may depend more than usual on the cell, the mesh and the functional."]}, "runs_below": "They are those on the slab with its adsorbate, and any that ran out of memory. The references' had like inputs, and are left out with their warnings. The first steps were stopped after six on purpose, which the DFT code can call a failure.", "run_times": ["search for poses with the learned potential PET-MAD-S 1.6.0 and D3 (96 atoms): 1,083 s on 16 vCPUs (AMD EPYC).", "r²SCAN+rVV10 first steps from several poses in the DFT code, 3 runs (96 atoms): 182 to 325 s each on 8 vCPUs (AMD EPYC).", "r²SCAN+rVV10 relaxation, 7 runs (96 atoms): 67 to 279 s each on 8 vCPUs (AMD EPYC).", "r²SCAN+rVV10 forces at displaced structures, for vibrations, in the DFT code, 2 runs (96 atoms): 844 to 2,122 s each on 8 vCPUs (AMD EPYC).", "r²SCAN+rVV10 single point, 7 runs (96 atoms): 122 to 631 s each on 8 vCPUs (AMD EPYC).", "rev-vdW-DF2 and RPBE single points (96 atoms): 629 s on 8 vCPUs (AMD EPYC).", "HSE06 single point (96 atoms): 39 s on one H200.", "r²SCAN+rVV10 single point (96 atoms): 1,865 s on 16 vCPUs (Intel Xeon)."]}